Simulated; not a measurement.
{"formula": "Eu8In3", "space_group": "P-1", "property": "electric field gradients and quadrupole couplings", "method": {"name": "r²SCAN", "program": "dft", "known_error": "In our tests on 74 crystals, none a known magnet or with a U, 83 quadrupole couplings lay typically 10% from the measured ones, but small ones can be far off, and in four salts with nearly degenerate d orbitals Fe's Mössbauer splittings were mostly 1.6 to 3 times too large."}, "notes": ["The gradients are for atoms at rest. Vzz is the tensor's principal value of largest size. A coupling is the size of eQVzz/h, for the isotope's tabulated quadrupole moment Q (Stone, IAEA, INDC(NDS)-0833, 2021). A site's number counts its element's sites in the structure's order.", "Spin–orbit coupling is left out, which can move the gradients at and beside Eu and In. In our tests it moved some heavy elements' by next to nothing, and Bi's in Bi₂Se₃ by over half.", "We haven't compared a gradient at Eu with measurement, so the known error doesn't cover it.", "The gradients are those of the magnetic state, whose order, uneven filling of the orbitals or slight distortion can give a site a gradient or an asymmetry that the structure's symmetry forbids. Where it makes a site's atoms differ, the largest is given. An NQR line leaves out the hyperfine field of that order, which would split it.", "The remaining notes are on the crystal's structure and ground state.", "r²SCAN puts Eu's filled 4f levels too high, which narrows the gap of a compound of divalent Eu or closes it, and its volume can be 5% too small.", "r²SCAN can choose the wrong magnetic order in a metal."], "caution": "The crystal's structure or ground state is in some doubt; see the notes after the results.", "values": {"sites": {"Eu1": {"Vzz_1e21_V_per_m2": 6.06, "asymmetry": 0.18, "isotope": "151Eu", "quadrupole_coupling_size_MHz": 132, "highest_NQR_line_MHz": 39.5}, "Eu2": {"Vzz_1e21_V_per_m2": -4.85, "asymmetry": 0.33, "isotope": "151Eu", "quadrupole_coupling_size_MHz": 106, "highest_NQR_line_MHz": 31.1}, "Eu3": {"Vzz_1e21_V_per_m2": -5.89, "asymmetry": 0.28, "isotope": "151Eu", "quadrupole_coupling_size_MHz": 129, "highest_NQR_line_MHz": 38.0}, "Eu4": {"Vzz_1e21_V_per_m2": -4.74, "asymmetry": 0.41, "isotope": "151Eu", "quadrupole_coupling_size_MHz": 104, "highest_NQR_line_MHz": 30.1}, "Eu5": {"Vzz_1e21_V_per_m2": -4.21, "asymmetry": 0.66, "isotope": "151Eu", "quadrupole_coupling_size_MHz": 91.8, "highest_NQR_line_MHz": 25.7}, "Eu6": {"Vzz_1e21_V_per_m2": 5.7, "asymmetry": 0.71, "isotope": "151Eu", "quadrupole_coupling_size_MHz": 124, "highest_NQR_line_MHz": 34.5}, "Eu7": {"Vzz_1e21_V_per_m2": -5.45, "asymmetry": 0.47, "isotope": "151Eu", "quadrupole_coupling_size_MHz": 119, "highest_NQR_line_MHz": 34.3}, "Eu8": {"Vzz_1e21_V_per_m2": 5.65, "asymmetry": 0.64, "isotope": "151Eu", "quadrupole_coupling_size_MHz": 123, "highest_NQR_line_MHz": 34.6}, "In1": {"Vzz_1e21_V_per_m2": 7.95, "asymmetry": 0.06, "Vzz_axis": "at 67° to its shortest bond (to Eu)", "isotope": "115In", "quadrupole_coupling_size_MHz": 148, "highest_NQR_line_MHz": 24.7}, "In2": {"Vzz_1e21_V_per_m2": 0.8, "asymmetry": 0.5, "Vzz_axis": "towards a neighbouring Eu", "isotope": "115In", "quadrupole_coupling_size_MHz": 15.0, "highest_NQR_line_MHz": 2.45}, "In3": {"Vzz_1e21_V_per_m2": 2.11, "asymmetry": 0.61, "Vzz_axis": "towards a neighbouring Eu", "isotope": "115In", "quadrupole_coupling_size_MHz": 39.3, "highest_NQR_line_MHz": 6.35}, "In4": {"Vzz_1e21_V_per_m2": -5.94, "asymmetry": 0.47, "Vzz_axis": "at 54° to its shortest bond (to Eu)", "isotope": "115In", "quadrupole_coupling_size_MHz": 111, "highest_NQR_line_MHz": 18.1}}}, "structure": {"cell": {"a": 9.758, "b": 9.796, "c": 9.919, "alpha": 98.97, "beta": 100.77, "gamma": 119.85}, "sites": [["Eu", "2i", 0.0417, 0.708, 0.1517], ["Eu", "2i", 0.0277, 0.6994, 0.7964], ["Eu", "2i", 0.1681, 0.1211, 0.3885], ["Eu", "2i", 0.1998, 0.4978, 0.6136], ["Eu", "2i", 0.2677, 0.1579, 0.7976], ["Eu", "2i", 0.3839, 0.3953, 0.1458], ["Eu", "2i", 0.4242, 0.7688, 0.3932], ["Eu", "2i", 0.4673, 0.0618, 0.1717], ["In", "1a", 0, 0, 0], ["In", "1h", 0.5, 0.5, 0.5], ["In", "2i", 0.1783, 0.8403, 0.5327], ["In", "2i", 0.3243, 0.6576, 1.0012]], "relaxed_in": "r²SCAN", "starting_structure": "a calculated one from the Materials Project"}, "ground_state": {"method": "r²SCAN", "program": "dft", "energy_above_hull_meV_per_atom": 0, "magnetic_order": "ferromagnetic", "kind_of_order_is_decided_in_this_method": false}, "notes_on_the_results": {"notes": ["By Löwdin's projections, In1's p orbital along the axis of Vzz holds 0.81 electrons, and the two across it 0.87 each on average; In3's p orbital along the axis of Vzz holds 0.84 electrons, and the two across it 0.85 each on average; In4's p orbital along the axis of Vzz holds 0.88 electrons, and the two across it 0.83 each on average. These counts move charge from anions to cations, so they compare only between sites with like neighbours, and to about 0.03 electron. In our tests an imbalance of under 0.2 electron followed the gradient poorly.", "At Eu1, Eu2, Eu3, Eu4, Eu5, Eu6, Eu7 and Eu8, a coarser mesh of k-points may change the gradient by up to a quarter, or by 0.04 × 10²¹ V/m² where it is small.", "The remaining notes are on the crystal's structure and ground state.", "The magnetic order is undecided, since the lowest states are too close to rank with confidence."]}, "run_times": {"this_property": ["r²SCAN single point with electric field gradients (22 atoms, 294 k-points, spin-polarised): 27 min on 32 vCPUs (AMD EPYC).", "r²SCAN single point with electric field gradients (22 atoms, 5×5×5 k-mesh, spin-polarised): 12 min on 16 vCPUs (AMD EPYC).", "r²SCAN single point (22 atoms, 150 k-points, spin-polarised): 19 min on 16 vCPUs (AMD EPYC).", "Together these used 23 vCPU-hours."]}}